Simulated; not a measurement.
{"series": "Ions by the loss of Me from GaMeₙ(NH3), in the gas", "what_changes": "the number of Me ligands, n", "about": "These values are gathered from the members' own records, and the series may have further members that aren't given here. A pair of members is compared in the methods that have both. The methods disagree on it if two put it in opposite orders, each by more than any stated margin, and it's otherwise too close to tell if one is within that margin. Signs are counted likewise. A percentage is null where the mean size is within the margin. Agreement between methods doesn't show that they're right.", "quantities": [{"quantity": "the threshold at 0 K of dissociative attachment, with the electron on what is lost, in eV"}, {"quantity": "the threshold at 0 K of dissociative ionisation, in eV", "methods_and_checks": ["A threshold is the least energy that an electron has to bring for the parts at rest, with no barrier or resonance calculated, and a negative one means that the step gives out energy. Single points in PySCF, in a triple-zeta basis with diffuse functions (quadruple zeta for CCSD(T)), on ωB97X-D3(BJ) structures, with a shared spin–orbit shift and, unless the value is vertical, zero-point energy. A member may never have been made. Each ion has the lowest form that any start reached. Other isomers weren't searched for, and may lie lower. The check that follows covers only the members that are marked as within it. On 16 measured thresholds of dissociative ionisation (of halomethanes, three hydrides and three carbonyls), ωB97M-V is off by a mean of 0.25 eV (2.1%), which passes the limit of 3% that was set beforehand, as do its trends."], "members": [{"member": "e⁻ + GaMe(NH3) → Ga(NH3)⁺ + CH3 + 2 e⁻", "ωB97M-V": 7.57, "PBE0-D3(BJ)": 7.55, "r²SCAN-D4": 7.54, "B2GP-PLYP-D3(BJ)": 7.52, "CCSD(T)": 7.61}, {"member": "e⁻ + GaMe2(NH3) → GaMe(NH3)⁺ + CH3 + 2 e⁻", "ωB97M-V": 8.28, "PBE0-D3(BJ)": 8.22, "r²SCAN-D4": 8.17, "B2GP-PLYP-D3(BJ)": 8.21, "CCSD(T)": 8.37}, {"member": "e⁻ + GaMe3(NH3) → GaMe2(NH3)⁺ + CH3 + 2 e⁻", "ωB97M-V": 8.23, "PBE0-D3(BJ)": 8.13, "r²SCAN-D4": 8.06, "B2GP-PLYP-D3(BJ)": 8.16, "CCSD(T)": 8.3}], "agreement": {"margin": 0.05, "all methods": {"on_each_member's_sign": {"agree": 3, "disagree": 0}, "on_each_pair's_order": {"agree": 2, "disagree": 0, "too_close_to_tell": 1}}, "PBE0-D3(BJ) against ωB97M-V": {"on_each_member's_sign": {"agree": 3, "disagree": 0}, "on_each_pair's_order": {"agree": 2, "disagree": 0, "too_close_to_tell": 1}, "mean_difference": -0.06, "mean_absolute_difference_as_percent_of_the_mean_size": 0.7, "mean_absolute_difference_in_changes_between_members_as_percent_of_their_mean_size": 11.3}, "r²SCAN-D4 against ωB97M-V": {"on_each_member's_sign": {"agree": 3, "disagree": 0}, "on_each_pair's_order": {"agree": 2, "disagree": 0, "too_close_to_tell": 1}, "mean_difference": -0.103, "mean_absolute_difference_as_percent_of_the_mean_size": 1.3, "mean_absolute_difference_in_changes_between_members_as_percent_of_their_mean_size": 19.7}, "B2GP-PLYP-D3(BJ) against ωB97M-V": {"on_each_member's_sign": {"agree": 3, "disagree": 0}, "on_each_pair's_order": {"agree": 2, "disagree": 0, "too_close_to_tell": 1}, "mean_difference": -0.0633, "mean_absolute_difference_as_percent_of_the_mean_size": 0.8, "mean_absolute_difference_in_changes_between_members_as_percent_of_their_mean_size": 2.8}, "CCSD(T) against ωB97M-V": {"on_each_member's_sign": {"agree": 3, "disagree": 0}, "on_each_pair's_order": {"agree": 2, "disagree": 0, "too_close_to_tell": 1}, "mean_difference": 0.0667, "mean_absolute_difference_as_percent_of_the_mean_size": 0.8, "mean_absolute_difference_in_changes_between_members_as_percent_of_their_mean_size": 7.0}}}, {"quantity": "the threshold at 0 K of dissociative attachment, with the electron on what remains, in eV"}]}